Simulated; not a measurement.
{"formula": "TlCoCl3", "space_group": "Pbca", "property": "band gap and magnetic moments under pressure", "method": {"name": "r²SCAN+U (U = 2.3 eV on Co), from cells of slightly less and more volume with the shape and atoms relaxed, at 0 K", "program": "dft", "known_error": "In our tests of r²SCAN on nine mostly stiff crystals without moments, the gap's dE/d ln V was on average 1.0 eV from the measured one and its dE/dP 7 meV per GPa, though a soft crystal's error per GPa can be many times that, and those tests say nothing of a magnet's slopes."}, "notes": ["The slopes leave out spin–orbit coupling, which can change them.", "The remaining notes are on the crystal's structure and ground state.", "In our tests on five chlorides and bromides, the gap in r²SCAN with a U was up to 1.5 eV too narrow.", "r²SCAN+U can choose the wrong magnetic order, or give one to a crystal that really has none."], "values": {"gap_slope_with_pressure_meV_per_GPa": -55.4, "gap_slope_with_log_volume_eV": 1.22, "least_direct_gap_slope_with_log_volume_eV": 1.13, "log_moment_slope_with_log_volume": 0.05, "hydrostatic_bulk_modulus_GPa": 22.0}, "structure": {"cell": {"a": 6.058, "b": 13.745, "c": 11.994}, "sites": [["Tl", "8c", 0.2437, 0.1272, 0.0823], ["Co", "8c", 0.0647, 0.6227, 0.7497], ["Cl", "8c", 0.1828, 0.0009, 0.8285], ["Cl", "8c", 0.1832, 0.1223, 0.5888], ["Cl", "8c", 0.1835, 0.2452, 0.8279]], "relaxed_in": "r²SCAN+U (U = 2.3 eV on Co)", "starting_structure": "a calculated one from the Materials Project"}, "ground_state": {"method": "r²SCAN+U", "program": "dft", "energy_above_hull_meV_per_atom": 0, "band_gap_eV": 3.17, "band_gap_with_spin_orbit_eV": 3.16, "magnetic_order": "antiferromagnetic"}, "notes_on_the_results": {"notes": ["With 2% less and more volume (steps of 0.02 in ln V), and the shape and atoms relaxed, in the same magnetic order, the pressure changes by +0.47 and −0.42 GPa, which is a bulk modulus of 22.0 GPa. Each 1% of volume changes a by 0.32%, b by 0.30% and c by 0.38%.", "The r²SCAN+U gap changes by −23 meV when squeezed and by +25 meV when stretched, so dE/d ln V is 1.22 eV and dE/dP is −55.4 meV per GPa.", "The least direct gap changes by −22 meV when squeezed and by +24 meV when stretched, so its dE/d ln V is 1.13 eV and its dE/dP is −51.2 meV per GPa.", "The integral of the spin density's size, which is 0.59 μB per atom, changes by −0.10% when squeezed and by +0.09% when stretched, so d ln m/d ln V is 0.05."]}, "run_times": {"this_property": ["r²SCAN+U relaxation in a fixed cell, 8 runs (40 atoms, 40 k-points, spin-polarised): from 1.8 min (1 step) to 5.8 min (4 steps) on 16 vCPUs, summing to 31 min.", "r²SCAN+U single point with band energies, 3 runs (40 atoms, 40 k-points, bands at 26 k-points, spin-polarised): 86 s to 2.0 min each on 16 vCPUs (Intel Xeon), summing to 5.1 min.", "Together these used 9.6 vCPU-hours."]}}